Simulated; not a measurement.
{"formula": "Ba3ScB9O18", "space_group": "P6_3/m", "property": "spin–orbit splittings at the band edges", "method": {"name": "r²SCAN with spin–orbit coupling", "program": "dft", "known_error": "In our tests on 11 semiconductors with no atom heavier than tellurium, r²SCAN's split-off energies were typically 5% under the measured ones (in Carrier and Wei, arXiv:cond-mat/0403409), while its gaps are usually too narrow, and its spin splittings have had only one test against measurement (Sakano et al., arXiv:1205.3005)."}, "notes": ["The bands, and so the gap, were made self-consistent with spin–orbit coupling, with no atom moved.", "The crystal has an inversion, which with time reversal keeps every level twofold, so no band's spins are split.", "The remaining notes are on the crystal's structure and ground state.", "The gap in r²SCAN is typically 20 to 30% too narrow, by our tests."], "structure": {"cell": {"a": 7.165, "c": 16.418}, "sites": [["Ba", "2a", 0, 0, 0.25], ["Ba", "4f", "1/3", "2/3", 0.1268], ["Sc", "2b", 0, 0, 0], ["B", "6h", 0.4947, 0.115, 0.25], ["B", "12i", 0.1691, 0.4447, 0.5787], ["O", "6h", 0.0844, 0.4163, 0.25], ["O", "6h", 0.4564, 0.2894, 0.25], ["O", "12i", 0.012, 0.2413, 0.5781], ["O", "12i", 0.1199, 0.6116, 0.5785]], "relaxed_in": "r²SCAN", "starting_structure": "a calculated one from the Materials Project"}, "values": {"r²SCAN_gap_without_the_coupling_eV": 5.97, "r²SCAN_gap_with_the_coupling_eV": 5.95, "valence_top_at": "K", "conduction_bottom_at": "Γ", "valence_spin_splitting_meV": 0, "valence_spin_splitting_coefficient_α_eV_Å": 0, "conduction_spin_splitting_meV": 0, "conduction_spin_splitting_coefficient_α_eV_Å": 0}, "ground_state": {"method": "r²SCAN", "program": "dft", "energy_above_hull_meV_per_atom": 1, "magnetic_order": "none"}, "notes_on_the_results": {"notes": ["Without the coupling, neither edge is a threefold level that lies clear of the other bands, so no split-off energy is given."]}, "run_times": {"this_property": ["r²SCAN+SOC single point with band energies (62 atoms, 32 k-points, with a search for the band edges over many further k-points): 52 s on 16 vCPUs (AMD EPYC)."]}}